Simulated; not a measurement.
{"formula": "HgCdNiF6", "space_group": "P-31c", "property": "refractive index and optical absorption", "method": {"name": "r²SCAN+U by independent particles, moved to HSE06's gap, without excitons, local fields, phonons or spin–orbit coupling", "program": "dft", "known_error": "We have no test on magnets, and in our tests on 54 other crystals with direct gaps over 1.2 eV, it missed the refractive index measured below the gap by 3% on average."}, "notes": ["In a magnet one shift for all transitions is crude, and those within an ion's own shell, which colour many such crystals, are missing. If p, d or f levels of Hg form a band edge, spin–orbit coupling mixes them, which can brighten a weak or forbidden transition, though not one that parity forbids, and can shrink the spread between polarisations.", "Spin–orbit coupling, which is left out, narrows the band gap by an estimated 0.05 eV, and may move the onsets by as much.", "The onsets share the error of HSE06's gap. In our tests on 44 magnetic insulators of 3d metals, HSE06 missed the measured gap, mostly an edge of absorption, by 0.7 eV on average, and was usually too wide.", "The remaining notes are on the crystal's structure and ground state.", "In our tests on five chlorides and bromides, the gap in r²SCAN with a U was up to 1.5 eV too narrow. We have tested no fluoride, whose gap may be several eV too narrow.", "r²SCAN+U can choose the wrong magnetic order, or give one to a crystal that really has none."], "structure": {"cell": {"a": 5.606, "c": 9.117}, "sites": [["Hg", "2c", "1/3", "2/3", 0.25], ["Cd", "2b", 0, 0, 0], ["Ni", "2d", "2/3", "1/3", 0.25], ["F", "12i", 0.0404, 0.3597, 0.6294]], "relaxed_in": "r²SCAN+U (U = 2.4 eV on Ni)", "starting_structure": "a calculated one from the Alexandria database"}, "values": {"refractive_index_at_long_wavelengths": 1.63, "electronic_permittivity": 2.66, "refractive_index_at_589_nm": 1.65, "refractive_index_at_589_nm_by_polarisation": {"across c": 1.67, "along c": 1.62}, "birefringence_at_long_wavelengths": 0.05, "birefringence_at_589_nm": 0.054, "abbe_number": 39, "onset_of_direct_absorption_at_1_per_μm_eV": 4.36, "onset_above_band_gap_eV": 0.88, "onset_of_direct_absorption_at_10_per_μm_eV": 5.46, "direct_absorption_at_589_nm_per_μm": 0, "efficiency_of_an_ideal_solar_cell_0.5_μm_thick_by_direct_absorption_percent": 0.1}, "ground_state": {"method": "r²SCAN+U", "program": "dft", "energy_above_hull_meV_per_atom": 54, "magnetic_order": "antiferromagnetic"}, "notes_on_the_results": {"notes": ["Every transition is moved up by 0.99 eV, which makes the least direct gap 3.51 eV, as in HSE06. That is also its band gap, to within 0.02 eV.", "The transition across r²SCAN+U's least direct gap, at Γ, is weak: its Kane energy 2|p|²/m is 0.01 eV, as a mean over polarisations (0.02 across c and 0.00 along c). That is summed over the 2 transitions within about 0.03 eV of the lowest. The first transition at that point whose mean Kane energy is 1 eV or more lies 1.38 eV higher.", "Direct absorption that is under 1 per μm, but can still matter in a thick piece, begins at the least direct gap of 3.51 eV.", "Some polarisation reaches 1 per μm at 4.25 eV, and at 4.70 eV all of them do, a spread of 0.45 eV. By axis, it is first reached at 4.25 eV across c and 4.70 eV along c.", "Up to 11 eV, the mean ε₂, smoothed by 0.1 eV, has peaks of 1.6 at 7.1 eV and 2.0 at 8.2 eV."]}, "run_times": {"this_property": ["HSE06 single point with band energies (18 atoms, 48 k-points, bands at 4 k-points, spin-polarised): 99 s on 16 vCPUs (AMD EPYC).", "r²SCAN+U single point with independent-particle optics (18 atoms, 196 k-points, 164 bands, k·p interpolation between the k-points, spin-polarised): 93 s on 16 vCPUs (Intel Xeon).", "r²SCAN+U single point with independent-particle optics (18 atoms, 196 k-points, 1 k-point for the optics, 39 empty bands, spin-polarised): 55 s on 16 vCPUs (Intel Xeon).", "Together these used 66 vCPU-minutes."]}}